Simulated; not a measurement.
{"formula": "Sc6Rh7Al16", "space_group": "Fm-3m", "property": "relaxed structure and formation energy", "method": {"name": "r²SCAN", "program": "dft", "known_error": "On alloys and other crystals with few anions or none in our tests, it missed measured formation enthalpies by 0.05 eV per atom and volumes by 1.5% on average. Its competing phases and elements may have used one too. Put on one zero, their energies agreed within 0.13 meV per atom in nine of ten, but about one magnetic run in fifty ended in another state."}, "notes": ["A learned potential took the relaxation's first steps, and DFT finished it. No distortion of lower symmetry was looked for, except any that an order of spins or orbitals brings, so the crystal may be unstable against one.", "The hull is built from a list of measured and predicted phases of these elements, in the same method. Most of those were relaxed by a learned potential and then loosely by DFT, which in a few left the potential's cell as it was.", "In our tests the cohesive energies of 22 transition metals missed by 0.4 eV per atom on average, and a compound carries its elements' errors in proportion.", "The states at the Fermi level are averaged over about 0.1 eV.", "A label such as Rh1 counts that element's sites, in the structure's order.", "The formation energy is relative to hcp Sc (ferromagnetic in r²SCAN, unlike the real metal; the moments lower it by about 40 meV per atom), fcc Rh and fcc Al.", "Our list of phases has no other structure of this formula, so none was compared."], "values": {"formation_energy_eV_per_atom": -0.895, "energy_above_hull_meV_per_atom": 4, "cohesive_energy_eV_per_atom": 5.02, "band_gap_eV": 0.0, "states_at_fermi_level_per_eV_per_atom": 0.47, "unenhanced_sommerfeld_coefficient_mJ_per_K2_per_mol_of_atoms": 1.12, "density_g_per_cm3": 5.08, "volume_Å3_per_atom": 16.04, "magnetic_order": "none", "list_of_orders": [{"order": "parallel spins", "energy_meV_per_magnetic_atom": -1.9}, {"order": "no moments", "energy_meV_per_magnetic_atom": 0}], "dimensions_of_bonding": 3, "is_polar": false, "nearest_neighbours_Å": {"Rh–Al": 2.51, "Sc–Al": 2.95}, "neighbours": {"Sc": "8 Al (4 at 2.95 and 4 at 3.00 Å), 4 Rh at 3.12 Å and 4 Sc at 3.57 Å", "Rh1": "8 Al at 2.55 Å [cube]", "Rh2": "8 Al (4 at 2.51 and 4 at 2.70 Å) and 4 Sc at 3.12 Å [icosahedron]", "Al1": "4 Rh (1 at 2.55 and 3 at 2.70 Å), 6 Al (3 at 2.75 and 3 at 2.95 Å) and 3 Sc at 3.00 Å", "Al2": "3 Rh at 2.51 Å, 6 Al (3 at 2.75 and 3 at 2.88 Å) and 3 Sc at 2.95 Å [icosahedron]"}, "lowest_mixture_of_other_formulas": [{"formula": "Sc2Rh3Al9", "space_group": "C2/c", "share_of_atoms": 0.634, "formation_energy_eV_per_atom": -0.859, "structure_is_from": "Alexandria"}, {"formula": "Sc6Rh5Al7", "space_group": "P6_3/mcm", "share_of_atoms": 0.349, "formation_energy_eV_per_atom": -0.96, "structure_is_by_analogy": true}, {"formula": "RhAl", "space_group": "Pm-3m", "share_of_atoms": 0.017, "formation_energy_eV_per_atom": -1.167, "structure_is_from": "the Materials Project"}], "energy_above_that_mixture_meV_per_atom": 4}, "structure": {"cell": {"a": 12.3}, "sites": [["Sc", "24e", 0.2949, 0, 0], ["Rh", "4a", 0, 0, 0], ["Rh", "24d", 0, 0.25, 0.25], ["Al", "32f", 0.1197, 0.1197, 0.1197], ["Al", "32f", 0.3327, 0.3327, 0.3327]], "relaxed_in": "r²SCAN", "before_relaxation": {"source": "a calculated one from the Materials Project", "space_group": "Fm-3m", "cell": {"a": 12.391}, "sites": [["Sc", "24e", 0.2955, 0, 0], ["Rh", "4a", 0, 0, 0], ["Rh", "24d", 0, 0.25, 0.25], ["Al", "32f", 0.1193, 0.1193, 0.1193], ["Al", "32f", 0.3327, 0.3327, 0.3327]]}}, "notes_on_the_results": {"notes": ["The relaxed crystal is itself among the listed phases, one from the Materials Project, and the Materials Project or the COD lists a sample in its space group.", "No state is clearly lower than this one, of those found from eight collinear starts. The list's distances and energies, per Sc, are from rougher runs with fewer k-points, on the structure relaxed from parallel spins. With the two compared states relaxed and with the full k-points, the lowest of them lies 0.1 meV per Sc below this state, which is too little to count."]}, "run_times": {"relaxation_and_ground_state": ["The learned potential PET-MAD, first guess at the structure, which DFT may not use (29 atoms): 13 s on 4 vCPUs (Intel Xeon).", "r²SCAN single point, 5 runs (29 atoms): from 10 s (4×4×4 k-mesh, light settings) to 37 s (4×4×4 k-mesh, spin-polarised, light settings) on 4 vCPUs, summing to 1.8 min.", "r²SCAN single point, 8 runs: from 7 s (29 atoms, 6×6×6 k-mesh) to 69 s (58 atoms, 32 k-points, spin-polarised, light settings) on 16 vCPUs (AMD EPYC), summing to 4.3 min.", "r²SCAN relaxation (29 atoms, 5×5×5 k-mesh, 4 steps): 12 s on 16 vCPUs (AMD EPYC).", "r²SCAN single point with band energies (29 atoms, 5×5×5 k-mesh, bands at 29 k-points): 9 s on 16 vCPUs (AMD EPYC).", "Together these used 82 vCPU-minutes."]}}